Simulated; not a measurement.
{"material": "amorphous Hf₇₄Si₂₆ oxide", "family": "amorphous high-κ oxides", "design": {"base": "Hf", "second": "Si", "second_percent": 26, "third": null, "third_percent": 0, "fourth": null, "fourth_percent": 0, "nitrogen": 0}, "nominal_atomic_percent": {"Hf": 24.67, "O": 66.67, "Si": 8.67}, "method": "One cell of this glass, which learned potentials quenched from the melt and DFT then relaxed. One cell's values scatter about the glass's. Springs kept the hot anions from pairing. So fast a quench leaves more disorder than a real glass has, and the composition may really crystallise or unmix. VASP then calculated the cells in r²SCAN+rVV10 at one k-point, without spin. A learned potential proposes how the ions follow a strain or a field, and directions in which it slides are pinned. That can leave one cell's modulus a fifth too high. The moduli are Voigt's averages, an upper bound. Neighbours are counted within 1.32 times the cation's usual distance to its three nearest anions, and their means are over the cations. The mean bond length averages each kind of bond's median. The formation energy is from the elements' crystals and molecules, with no correction. The electrons' responses are plain r²SCAN's. The spectrum is of independent electrons on a finer mesh, with the empty bands raised by HSE06's shift. Tauc's line is fitted where α is 30,000 to 200,000 per cm, and no gap is given where it ends well below the cells' lowest transitions. The index is at 633 nm, from ε∞ in a finite field, with that spectrum's dispersion.", "check_against_measurements": {"summary": "Against measurements on dense films and bulk glasses of oxides and oxynitrides, this method's mean error, and its root-mean-square error in a change, were: density 1% low and 5% (45 cases); Young's modulus 18% low and 21% (29 cases); index 1% high and 3% (34 cases); dielectric constant κ 3% low and 37% (76 cases); Tauc gap 13% low and 23% (31 cases, and 1 with no value). Over amorphous materials of all sorts, they were 1% high and 2% for 50 bond lengths, and 1% high and 13% for 53 coordination numbers. No formation energy or thermal conductivity was compared.", "properties": {"density": {"bar": "met", "least_change_taken_as_resolved": "12%"}, "Young's modulus": {"bar": "missed, with an error in a change of 21% (23% among films), against a bar of 11% and 64% for predicting no change", "least_change_taken_as_resolved": "26%"}, "refractive index": {"bar": "missed, with an error in a change of 4.1% among films, against a bar of 3.5% and 19% for predicting no change", "least_change_taken_as_resolved": "7%"}, "dielectric constant κ": {"bar": "missed, with an error in a change of 37% (45% among films), against a bar of 15% and 90% for predicting no change", "least_change_taken_as_resolved": "57%"}, "Tauc gap": {"bar": "missed, with an error in a change of 23%, against a bar of 9% and 39% for predicting no change", "least_change_taken_as_resolved": "26%"}, "mean bond length": {"bar": "missed, with an error in a change of 2.7% among films, against a bar of 2% and 22% for predicting no change", "least_change_taken_as_resolved": "4%"}, "mean coordination number": {"bar": "missed, with an error in a change of 13% (15% among films), against a bar of 10% and 69% for predicting no change", "least_change_taken_as_resolved": "17%"}}}, "atoms_in_the_cell": {"Hf": 25, "O": 66, "Si": 8}, "density_g_per_cm3": 7.951, "youngs_modulus_gpa": 151.631, "mean_coordination": 5.97, "mean_bond_length_angstrom": 2.028, "formation_energy_ev_per_atom": -3.544, "static_dielectric_constant": 15.722, "refractive_index": 1.978, "tauc_gap_ev": 5.798, "bulk_modulus_gpa": 139.015, "shear_modulus_gpa": 57.514, "electronic_dielectric_constant": 3.815, "hse06_gap_between_levels_at_gamma_ev": 5.504, "failures": [], "structure_from_the_learned_potential": {"cubic_cell_side_angstrom": 10.742, "positions_angstrom": {"Hf": [[5.833, 1.058, 2.32], [10.544, 6.456, 3.047], [3.44, 8.654, 10.187], [7.892, 2.384, 5.487], [5.403, 0.237, 8.715], [2.968, 4.433, 3.709], [9.162, 1.732, 8.679], [1.327, 3.849, 7.991], [5.114, 5.444, 9.279], [3.2, 7.101, 6.514], [2.417, 5.478, 0.586], [10.132, 4.073, 0.53], [3.159, 9.261, 3.315], [0.986, 9.528, 5.743], [1.583, 0.675, 9.063], [7.239, 4.095, 2.698], [6.103, 9.279, 4.49], [1.77, 1.842, 1.921], [8.076, 7.059, 0.428], [5.064, 6.61, 2.094], [6.173, 7.876, 7.781], [0.651, 6.798, 8.716], [5.498, 4.387, 5.55], [8.268, 5.146, 8.274], [3.073, 1.46, 6.121]], "O": [[4.597, 0.543, 6.932], [10.232, 9.841, 1.259], [7.378, 4.417, 4.747], [7.534, 7.977, 4.853], [6.302, 8.024, 1.203], [8.999, 5.497, 10.156], [1.386, 0.213, 7.115], [9.66, 2.869, 4.582], [6.8, 6.624, 9.373], [5.186, 4.773, 3.307], [3.081, 6.125, 2.466], [1.035, 4.675, 9.934], [2.508, 3.774, 1.828], [10.102, 7.974, 9.851], [5.417, 9.042, 9.284], [8.132, 9.139, 0.099], [7.198, 1.307, 9.191], [9.054, 7.253, 2.112], [6.597, 4.043, 9.39], [0.985, 8.12, 2.704], [2.714, 2.353, 7.964], [4.7, 10.632, 3.596], [9.386, 9.109, 6.312], [0.277, 2.355, 8.931], [4.103, 1.897, 1.588], [5.047, 8.346, 6.159], [6.166, 2.753, 6.363], [3.6, 8.84, 1.36], [1.731, 10.56, 2.34], [0.898, 4.841, 4.121], [8.988, 0.912, 6.808], [1.012, 3.154, 6.16], [0.067, 2.34, 1.249], [8.57, 3.335, 7.432], [8.152, 6.933, 7.118], [4.341, 6.488, 0.163], [6.947, 2.179, 3.573], [6.642, 2.705, 1.102], [10.29, 5.333, 7.861], [4.227, 7.148, 8.35], [4.851, 8.014, 3.541], [3.469, 10.553, 9.31], [3.83, 4.103, 10.35], [10.094, 0.006, 9.411], [10.585, 9.982, 4.077], [2.052, 7.131, 10.119], [2.391, 1.865, 10.605], [6.776, 5.633, 1.426], [8.621, 2.892, 10.294], [2.236, 5.626, 7.675], [10.005, 6.913, 4.999], [3.694, 5.626, 5.315], [9.128, 4.494, 2.245], [7.336, 0.069, 5.254], [5.846, 5.5, 7.254], [0.551, 5.601, 1.4], [7.066, 10.041, 2.651], [2.458, 10.66, 4.89], [7.151, 9.737, 7.604], [5.108, 2.017, 9.874], [5.993, 0.003, 0.56], [1.348, 8.057, 7.289], [3.86, 3.049, 5.023], [2.382, 8.196, 4.962], [1.367, 9.646, 10.173], [1.555, 2.459, 3.839]], "Si": [[6.88, 2.631, 10.198], [0.425, 3.333, 4.669], [6.915, 9.523, 1.083], [10.438, 9.481, 10.41], [0.363, 9.632, 2.593], [8.806, 7.602, 5.759], [8.22, 10.271, 6.505], [3.872, 2.509, 0.056]]}}, "structure_relaxed_by_dft": {"cubic_cell_side_angstrom": 10.625, "positions_angstrom": {"Hf": [[5.839, 1.084, 2.26], [10.28, 6.296, 3.002], [3.464, 8.49, 10.034], [7.804, 2.354, 5.382], [5.397, 0.164, 8.565], [3.0, 4.605, 3.759], [9.113, 1.661, 8.492], [1.388, 3.715, 7.916], [5.13, 5.396, 9.298], [2.973, 7.006, 6.591], [2.464, 5.431, 0.669], [10.087, 4.003, 0.548], [2.883, 8.764, 3.224], [0.858, 9.288, 5.714], [1.611, 0.589, 8.869], [7.115, 4.177, 2.67], [5.372, 9.645, 5.07], [1.944, 1.777, 1.936], [8.077, 7.133, 0.314], [5.122, 6.835, 2.146], [6.12, 7.683, 7.61], [0.519, 6.534, 8.794], [5.483, 4.37, 5.535], [8.214, 5.0, 8.183], [2.919, 1.411, 5.842]], "O": [[4.609, 0.392, 6.528], [10.071, 9.867, 1.202], [7.359, 4.436, 4.741], [6.967, 7.993, 5.449], [6.401, 8.152, 1.268], [9.087, 5.515, 9.982], [1.331, 0.224, 6.89], [9.575, 2.729, 4.458], [6.776, 6.583, 9.326], [5.191, 4.937, 3.334], [3.061, 6.321, 2.562], [1.077, 4.574, 9.886], [2.575, 3.794, 1.964], [10.009, 7.858, 9.901], [5.408, 8.866, 9.146], [8.045, 9.159, 10.406], [7.202, 1.23, 9.105], [8.968, 7.309, 2.05], [6.615, 3.99, 9.24], [0.903, 8.037, 2.589], [2.794, 2.192, 7.767], [4.669, 0.087, 3.534], [9.226, 8.977, 6.169], [0.326, 2.278, 8.848], [4.094, 1.92, 1.461], [4.557, 8.32, 6.418], [6.092, 2.714, 6.335], [3.702, 8.622, 1.352], [1.746, 10.385, 2.306], [0.91, 4.658, 4.092], [8.886, 0.849, 6.631], [1.057, 2.975, 6.098], [0.222, 2.355, 1.324], [8.498, 3.218, 7.273], [8.237, 6.845, 7.253], [4.362, 6.403, 0.276], [6.762, 2.319, 3.547], [6.605, 2.769, 1.044], [10.253, 5.037, 7.736], [4.174, 6.935, 8.382], [4.757, 8.108, 3.75], [3.456, 10.33, 9.004], [3.773, 4.055, 10.204], [10.075, 10.551, 9.145], [10.447, 9.878, 4.038], [2.044, 7.013, 10.049], [2.389, 1.785, 10.408], [6.741, 5.72, 1.397], [8.616, 2.873, 10.123], [2.177, 5.52, 7.714], [9.5, 6.753, 4.833], [3.718, 5.599, 5.431], [9.06, 4.558, 2.262], [7.186, 0.097, 5.044], [5.941, 5.487, 7.211], [0.597, 5.539, 1.417], [7.37, 10.441, 2.164], [2.59, 10.135, 4.867], [6.945, 9.703, 7.401], [5.093, 2.029, 9.59], [5.729, 0.011, 0.33], [1.154, 7.927, 7.369], [3.815, 3.074, 4.92], [1.998, 7.759, 4.929], [1.418, 9.532, 10.115], [1.575, 2.095, 3.917]], "Si": [[6.873, 2.586, 10.051], [0.469, 3.134, 4.599], [6.917, 9.643, 0.834], [10.363, 9.405, 10.285], [0.295, 9.573, 2.531], [8.49, 7.5, 5.779], [8.061, 10.139, 6.282], [3.865, 2.445, 10.545]]}}, "run_times": ["melt and quench on the learned potential PET-MAD-S 1.6, 6 runs (99 to 102 atoms): 3,770 to 7,107 s each on 4 vCPUs (AMD EPYC, Intel Xeon).", "r²SCAN+rVV10 relaxation in VASP, 6 runs (99 to 102 atoms): 357 to 834 s each on 16 vCPUs (AMD EPYC, Intel Xeon).", "r²SCAN response to a field in VASP, 4 runs (99 to 102 atoms): 1,188 to 1,568 s each on 16 vCPUs (AMD EPYC, Intel Xeon).", "r²SCAN+rVV10 force constants in VASP, 4 runs (99 to 102 atoms): 499 to 598 s each on 16 vCPUs (AMD EPYC, Intel Xeon).", "r²SCAN+rVV10 elastic constants in VASP, 6 runs (99 to 102 atoms): 722 to 1,341 s each on 16 vCPUs (AMD EPYC, Intel Xeon).", "HSE06 levels in VASP, 4 runs (99 to 102 atoms): 224 to 333 s each on 16 vCPUs (AMD EPYC, Intel Xeon).", "r²SCAN optical spectrum in VASP, 4 runs (99 to 102 atoms): 424 to 1,072 s each on 16 vCPUs (AMD EPYC, Intel Xeon)."]}